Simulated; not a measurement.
{"formula": "CoRu7", "space_group": "P-6m2", "property": "dilute substitutional solute", "of": {"solute": "Sn"}, "method": {"name": "r²SCAN supercell, relaxed in a fixed cell and corrected for its strain", "program": "dft", "known_error": "In pure non-magnetic metals, plain r²SCAN missed 22 measured heats of solution by 0.13 eV on average and up to 0.5, 32 changes of volume by 0.6 Å³ and up to 3.8, with transition metals' the worst, and 18 bindings with a vacancy by 0.07 eV and up to 0.2, and all three heats at saturation were 0.3 to 0.7 eV too high; no compound was checked; no magnet was checked in this functional."}, "notes": ["One atom of Sn took the place of one of Ru or Co in an antiferromagnetic supercell of 64 atoms that repeats every 10.0 Å, and the atoms were relaxed in the fixed cell. Each of six unlike sites was calculated.", "No site between the atoms was calculated. Each relaxation kept its starting symmetry, so a lower form with less would have been missed. Zero-point motion and the entropy of vibrations are left out.", "An element's sites are numbered in the order in which the structure lists them.", "The remaining notes are on the crystal's structure and ground state.", "r²SCAN puts the magnetic metals Cr, Fe and Co too low in energy beside many of their compounds, so one that has been made can seem unstable, most of all where that element is among its competing phases.", "r²SCAN can give a metal moments that are too large, or that the real one lacks, and can choose the wrong order."], "caution": "The crystal's structure or ground state is in some doubt; see the notes after the results.", "structure": {"cell": {"a": 5.368, "c": 4.224}, "sites": [["Co", "1a", 0, 0, 0], ["Ru", "1d", "1/3", "2/3", 0.5], ["Ru", "3j", 0.5001, 0.4999, 0], ["Ru", "3k", 0.838, 0.162, 0.5]], "relaxed_in": "r²SCAN", "starting_structure": "an ordered model of a disordered alloy, made by putting other elements into a structure from the Materials Project or the Crystallography Open Database and relaxing it with the learned potential PET-OMat"}, "values": {"replaces": "Ru", "site": ["Ru", "3j", 0.5001, 0.4999, 0], "heat_of_solution_from_its_element_eV": 0.47, "chemical_potential_of_the_replaced_atom_for_that_heat_from_its_element_eV": 0.0, "heat_of_solution_at_saturation_eV": 0.72, "change_of_volume_Å3_per_solute_atom": 6.2}, "ground_state": {"method": "r²SCAN", "program": "dft", "energy_above_hull_meV_per_atom": 77, "magnetic_order": "antiferromagnetic"}, "notes_on_the_results": {"notes": ["Its heat of solution on Ru2 is 0.47 eV, counted from grey Sn (space group Fd-3m). That is for the growth of the host that favours the solute most, with a chemical potential, counted from the element at 0 K, of 0.00 eV for Ru, in equilibrium with elemental Co. It would be 0.49 eV on Ru2, 0.50 eV on Ru3, 0.51 eV on Ru3, 0.70 eV on Co and 0.87 eV on Ru1, in the growth that favours each. At saturation the heat on Ru2 is 0.72 eV, with chemical potentials, counted from the elements at 0 K, of −0.25 eV for Sn and 0.00 eV for Ru, in equilibrium with elemental Co and solid Ru₂Sn₃ from the Materials Project. The higher that is, the less dissolves. The host lies 77 meV per atom above its competing phases, which set the chemical potentials. Its own atoms' are on average that much higher, and one element's may be several times that, which would shift the heats. r²SCAN puts grey tin about 0.1 eV too low beside the metal, which raises a heat that is counted from it.", "Relaxing moves the nearest atoms: 10 Ru by 0.07 Å outwards on average; 2 Co by 0.08 Å outwards on average. By the cell's stress and the host's bulk modulus, each atom of Sn would swell the crystal by 6.2 Å³, or 47% of a mean atom's volume. For the fixed cell's strain, 0.03 eV has been taken off its energy there. The Sn has next to no moment.", "The remaining notes are on the crystal's structure and ground state.", "A non-collinear magnetic order, of which none was calculated, is likely to be lower."]}, "run_times": {"this_property": ["Choice of a supercell: 3 s on 16 vCPUs (AMD EPYC).", "r²SCAN single point, 7 runs (spin-polarised): from 58 s (16 atoms, 768 k-points) to 8.8 min (64 atoms, 192 k-points) on 16 vCPUs (AMD EPYC), summing to 35 min.", "r²SCAN single point, 2 runs (64 atoms, 192 k-points, spin-polarised): 6.2 to 7.0 min each on 32 vCPUs (AMD EPYC).", "r²SCAN relaxation in a fixed cell, 12 runs (64 atoms, 3×3×3 k-mesh, spin-polarised): from 2.7 min (4 steps) to 5.0 min (5 steps) on 16 vCPUs (AMD EPYC), summing to 44 min.", "Together these used 28 vCPU-hours.", "Its runs, timed or not, include those on the perfect crystal, but not any shared ones behind its elements' energies and its competing phases."]}}